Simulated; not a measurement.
{"formula": "La2Cu2Si3", "space_group": "Cmcm", "property": "plasma frequency and Fermi velocity", "method": {"name": "r²SCAN", "program": "The DFT code and BoltzTraP2 26.3.1", "known_error": "In our tests on 28 metals, its plasma frequencies missed the measured ones by 13% in the median and were mostly too high, most of all in the magnets Fe and FeSn, at 1.7 and 2.6 times the measured."}, "notes": ["BoltzTraP2 interpolated the bands from 2423 irreducible k-points. The sums over the Fermi surface are at 300 K, without spin–orbit coupling. The plasma frequency is Drude's, unscreened. All electrons are taken to have one mean free path λ, which isn't calculated. Correlations that make electrons heavier are left out."], "structure": {"cell": {"a": 4.447, "b": 18.252, "c": 6.745}, "sites": [["La", "4c", 0, 0.0518, 0.25], ["La", "4c", 0, 0.8368, 0.25], ["Cu", "8f", 0, 0.3181, 0.5674], ["Si", "4c", 0, 0.2214, 0.25], ["Si", "8f", 0, 0.4407, 0.0735]], "relaxed_in": "r²SCAN", "starting_structure": "a calculated one from the Alexandria database"}, "values": {"plasma_frequency_eV": 2.22, "rms_fermi_velocity_1e5_m_per_s": 4.52, "resistivity_times_mean_free_path_1e-16_ohm_m2": 48.7, "lowest_plasma_frequency_eV": 1.25, "highest_plasma_frequency_eV": 2.67, "resistivity_times_mean_free_path_along_best_axis_1e-16_ohm_m2": 34.8, "resistivity_times_mean_free_path_along_worst_axis_1e-16_ohm_m2": 138}, "ground_state": {"method": "r²SCAN", "program": "dft", "energy_above_hull_meV_per_atom": 86, "magnetic_order": "none"}, "notes_on_the_results": {"notes": ["The plasma frequency is 2.67 eV along c, 2.47 along a and 1.25 along b, with a root mean square of 2.22. On their own k-mesh, these sums have 0.18 states per eV and atom at the Fermi level.", "The resistivity times λ is 34.8 × 10⁻¹⁶ Ω m² along c, 39.1 along a and 138 along b, with a harmonic mean of 48.7."]}, "run_times": {"this_property": ["r²SCAN single point with band energies, 11 runs (14 atoms, 162 k-points): from 9 s (bands at 144 k-points) to 52 s (bands at 807 k-points) on 16 vCPUs, summing to 5.0 min.", "BoltzTraP2, band interpolation and Boltzmann transport, 5 runs (14 atoms): from 2 s (6 bands, 62 irreducible k-points) to 35 s (7 bands, 2,423 irreducible k-points) on 4 vCPUs (AMD EPYC), summing to 51 s.", "Together these used 83 vCPU-minutes."]}}